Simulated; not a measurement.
{"formula": "YbAgSe2", "space_group": "P2_12_12_1", "property": "band gap", "method": {"name": "HSE06, without phonons or spin–orbit coupling", "program": "dft", "known_error": "We have no test on such magnets, and in our tests on 44 magnetic insulators of 3d metals HSE06 missed the measured gap by 0.7 eV on average."}, "notes": ["Whether the gap is direct is judged in the zone of the magnetic cell, which is twice as large as the crystal's primitive cell and folds its bands.", "HSE06 with spin–orbit coupling isn't set up here for magnets.", "Spin–orbit coupling, which is left out, splits a partly filled f shell, and may change this gap markedly.", "The remaining notes are on the crystal's structure and ground state.", "r²SCAN binds trivalent Yb too weakly, by about 0.6 eV for each Yb atom beyond its usual error, and divalent YbCl₂ by 0.4, in our tests against measurement. It also puts Yb's filled 4f levels too high, which narrows the gap of a compound of divalent Yb or closes it.", "r²SCAN+rVV10 can give a metal moments that are too large, or that the real one lacks, and can choose the wrong order."], "caution": "The crystal's structure or ground state is in some doubt; see the notes after the results.", "structure": {"cell": {"a": 4.189, "b": 6.66, "c": 13.719}, "sites": [["Ag", "4a", -0.0033, 0.2029, 0.3737], ["Yb", "4a", 0.2674, 0.297, 0.8738], ["Se", "4a", 0.2329, -0.0043, 0.5246], ["Se", "4a", 0.267, 0.4043, 0.2268]], "relaxed_in": "r²SCAN+rVV10", "starting_structure": "a calculated one from the Materials Project"}, "values": {"band_gap_eV": 0.74, "gap_type": "direct", "least_direct_gap_eV": 0.74, "band_gap_with_spin_orbit_eV": null, "sizes_of_the_largest_moments_within_atomic_spheres_μB": {"Yb": 0.94}}, "ground_state": {"method": "r²SCAN+rVV10", "program": "dft", "energy_above_hull_meV_per_atom": 21, "band_gap_eV": 0.0, "band_gap_with_spin_orbit_eV": 0.0, "magnetic_order": "antiferromagnetic"}, "notes_on_the_results": {"notes": ["The structure was relaxed as a metal's, since r²SCAN+rVV10 leaves it no gap.", "The remaining notes are on the crystal's structure and ground state.", "Another structure of this formula, one built by analogy in space group I4_1/amd, lies 21 meV per atom below the crystal.", "With an open 4f shell on Yb, the crystal may really have a gap: in our tests r²SCAN left none in NaYbS₂, to which HSE06 gave 2.2 eV."]}, "run_times": {"this_property": ["HSE06 single point with band energies, 2 runs (32 atoms, 9 k-points, spin-polarised): 72 min (bands at 3 k-points) and 91 min (bands at 7 k-points) on 32 vCPUs (AMD EPYC).", "PBEsol+U single point (32 atoms, 9 k-points, spin-polarised): 3.2 min on 4 vCPUs (AMD EPYC).", "HSE06 single point (32 atoms, 9 k-points, spin-polarised): 75 min on 32 vCPUs (AMD EPYC).", "Together these used 127 vCPU-hours."]}}